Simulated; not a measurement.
{"formula": "CrSn3Br2Cl6", "space_group": "C2/m", "property": "band gap", "method": {"name": "HSE06, without phonons or spin–orbit coupling, but for the values that name the coupling", "program": "dft", "known_error": "In our tests on 44 magnetic insulators of 3d metals, HSE06 missed the measured gap, mostly an edge of absorption, by 0.7 eV on average, and was usually too wide."}, "notes": ["Whether the gap is direct is judged in the zone of the magnetic cell, which is twice as large as the crystal's primitive cell and folds its bands.", "That is with the moments along c, and is only an estimate, since a magnet's band edges may be other states in the two methods.", "The remaining notes are on the crystal's structure and ground state.", "r²SCAN+U+rVV10 can choose the wrong magnetic order, or give one to a crystal that really has none."], "values": {"band_gap_eV": 2.31, "gap_type": "indirect", "least_direct_gap_eV": 2.42, "band_gap_with_spin_orbit_eV": 2.3, "sizes_of_the_largest_moments_within_atomic_spheres_μB": {"Cr": 3.46}}, "structure": {"cell": {"a": 14.078, "b": 7.973, "c": 6.206, "beta": 93.27}, "sites": [["Cr", "2a", 0, 0, 0], ["Sn", "2d", 0, 0.5, 0.5], ["Sn", "4e", 0.25, 0.25, 0], ["Br", "4i", 0.3136, 0, 0.6893], ["Cl", "4i", 0.1446, 0, 0.2245], ["Cl", "8j", 0.072, 0.2357, 0.769]], "relaxed_in": "r²SCAN+U+rVV10 (U = 1 eV on Cr)", "starting_structure": "a calculated one from the Alexandria database"}, "ground_state": {"method": "r²SCAN+U+rVV10", "program": "dft", "energy_above_hull_meV_per_atom": 89, "band_gap_eV": 1.01, "band_gap_with_spin_orbit_eV": 1.0, "magnetic_order": "antiferromagnetic"}, "notes_on_the_results": {"notes": ["The gap with spin–orbit coupling is HSE06's, less the 0.01 eV that the coupling takes from the gap in r²SCAN+U+rVV10 on this structure."]}, "run_times": {"this_property": ["HSE06 single point with band energies (24 atoms, 12 k-points, bands at 6 k-points, spin-polarised): 31 s on 32 vCPUs (AMD EPYC)."]}}